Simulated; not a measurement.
{"subject": "Diffusion of one Pt adatom on Pt(111) under 3% of biaxial tension", "series": ["Adatoms on Pt(111) under 3% of biaxial tension, in which the adatom changes", "Pt adatoms on Pt(111), under strain, in which the biaxial strain changes"], "substrate": "The cell has Pt₆₄ and one adatom, in 11.42 × 11.42 Å at 60°, and is 22.3 Å high. It was cut from the fcc crystal (a = 3.918 Å in PBEsol), with close-packed rows along x, and its lowest 32 atoms are held. The clean slab was relaxed in each semilocal method, also from one random shake, which found nothing lower by over 0.02 eV. No other reconstruction was tried, whatever the real face does.", "method": {"PBEsol": "Plane-wave PAW in the DFT code, with a cutoff of 420 eV (the middle of a smooth one), 3 × 3 k-points centred on Γ, Gaussian smearing of 0.15 eV extrapolated to zero, and a dipole correction. Sites and saddles were run without spin, unless a test of each found a lower magnetic state. Each site and saddle is converged to 0.03 eV/Å on DFT's own forces, and each saddle's DFT curvature along its path is negative or nearly zero, unless a doubt says otherwise. Forces had an SCF tolerance of 1e-6 eV an atom, which is looser than the default. Each energy had the default, and the program's search for lower electronic states. In a magnetic slab that search keeps the order of the slab's moments.", "r²SCAN+rVV10": "Converged in the same way at its own lattice constant (+0.2%), with a cutoff of 570 eV. Its points began at PBEsol's, and it had no search of its own for other sites or paths.", "RPBE": "Converged in the same way at its own lattice constant (+1.9%), with a cutoff of 420 eV. Its points began at PBEsol's, and it had no search of its own for other sites or paths.", "search": "The learned potential PET-MAD-S v1.6.0 and then PET-OMAD-S v1.0.0, corrected to this case's 12 PBEsol points, proposed the structures. From 6 unlike places it found 2 sites and traced 2 paths between sites, and 4 exchanges with one surface atom, of which DFT followed the lowest if it came within about 0.6 eV of the hops. Every energy here is DFT's, but which sites a saddle joins, and the stability of each point in other directions, rest on that corrected potential.", "left_out": "The energies have no zero-point or thermal part, and no spin–orbit coupling. The cell is neutral, and the surface has no defects but those named."}, "known_errors": ["No measurement on a strained, capped, alloyed or partly covered metal was compared. Against 87 measured barriers on flat faces, mostly of metals, r²SCAN+rVV10's median error is 26% (0.08 eV), more often too high than too low, which misses our mark of 20%. Between cases that share an adatom or a substrate and differ by over 0.1 eV, it has the right order in 169 of 186 pairs, with a mean error of 47% of the mean difference. The measurements have errors too, and those of different laboratories sometimes differ severalfold. On the 67 that all three have, the median errors are 25% in r²SCAN+rVV10, 26% in PBEsol and 19% in RPBE.", "Against 26 measured adsorption energies of metal atoms, nearly all on metals, r²SCAN+rVV10's median error is 26% (0.53 eV; always guessing the measured median gives 15%), and it binds too strongly in 21. That misses our mark of 10%.", "A harder search from other starts, begun on another potential, was made for 24 random cases of this sort. It changed none of 31 barriers by over 0.03 eV, and 2 more had a value in only one of the searches. Rearranged structures are only met by chance, and it met one over 0.1 eV below the usual search's lowest in 1 of those cases. In one its lowest site was 1.6 eV (20%) higher.", "In 15 random cases on flat metals, two more layers with a finer k-mesh and more vacuum changed barriers by a mean of 0.01 eV (2% of their mean size) and at most 0.03 eV, and adsorption energies by a mean of 0.04 eV (1% or less of their mean size) and at most 0.14 eV. In 1 case the larger cell gave no barrier. In one more the two cells' lowest sites were unlike structures, 2.8 eV apart.", "In 11 random cases on flat metals, a wider cell changed barriers by a mean of 0.01 eV (3% of their mean size) and at most 0.07 eV, and adsorption energies by a mean of 0.04 eV (1% of their mean size) and at most 0.11 eV. In one more the two cells' lowest sites were unlike structures, 1.1 eV apart."], "meanings": "An adsorption energy is from the clean slab and the free atom, and is negative where the atom binds. A barrier for hopping is the highest saddle on the lowest route that was found from the adatom's lowest site to a copy of it, less that site's energy. A structure counts as rearranged, and not as a site, if an atom of the slab has left its place, or if the adatom lies over 2 Å below where it would touch the slab from above (by covalent radii).", "doubts": ["Some of these results are doubtful; see the notes after them."], "energies_eV": {"barrier for hopping, in the easiest direction": {"PBEsol": 0.428, "r²SCAN+rVV10": 0.492, "RPBE": 0.413}, "adsorption energy": {"PBEsol": -5.397, "r²SCAN+rVV10": -5.182, "RPBE": -4.233}}, "agreement_between_methods": ["The barrier for hopping spans 0.079 eV among these 3 methods, or 18% of their mean size.", "The adsorption energy spans 1.164 eV among these 3 methods, or 24% of their mean size.", "They agree on the sign of each energy that more than one of them gives."], "rates_per_second": {"about": "At 25, 100, 250 and 400 °C, for crossing one copy of that saddle from the site that its barrier counts from, by transition-state theory with no tunnelling or recrossing. Every method takes PBEsol's prefactors, which treat the adatom alone, on a held slab, as a quantum harmonic oscillator. The prefactors haven't been checked against measurements, and an error of 0.1 eV in a barrier changes a rate 49-fold at 25 °C and 5.6-fold at 400 °C.", "hopping, in the easiest direction": {"prefactor": "2.6e12, 2.6e12, 2.6e12, 2.6e12 (from vibrations of 3.1, 3.1 and 3.8 THz at the site, and 3.5 and 4.0 THz across the saddle)", "PBEsol": "1.5e5, 4.3e6, 1.9e8, 1.6e9", "r²SCAN+rVV10": "1.3e4, 5.9e5, 4.7e7, 5.4e8", "RPBE": "2.7e5, 6.8e6, 2.7e8, 2.1e9", "fastest_over_slowest": "22, 12, 5.8, 3.9"}}, "routes_in_PBEsol": {"barrier for hopping, in the easiest direction": "Routes of this height span the whole plane. On the corrected potential one of them has 2 moves, of 1.6 and 1.7 Å, and advances by (-1.4, 2.5) Å."}, "sites_and_saddles_in_PBEsol": {"lowest site": {"place": "an fcc hollow (above no atom of the second layer)", "nearest_neighbours_A": "3 Pt at 2.50", "height_over_the_clean_slab's_outermost_atom_A": 1.64, "most_displaced_atom_of_the_slab": "Pt, by 0.29 Å", "adatom's_Bader_charge_e": -0.06, "adatom's_Hirshfeld_moment_muB": 0.0, "change_in_the_work_function_eV": -0.25, "atoms_around_the_adatom_A": "Pt 0.00 0.00 0.00; Pt 1.67 -0.97 -1.58; Pt 0.00 1.93 -1.58; Pt -1.67 -0.97 -1.58; Pt 0.00 -3.30 -1.63; Pt -2.86 1.65 -1.63; Pt 2.86 1.65 -1.63; Pt 1.40 0.81 -3.75; Pt 0.00 -1.61 -3.75; Pt -1.40 0.81 -3.75"}, "saddle of the hop": {"energy_over_the_lowest_site_eV": 0.428, "place": "a bridge", "nearest_neighbours_A": "2 Pt at 2.47, 1 Pt at 2.82", "height_over_the_clean_slab's_outermost_atom_A": 1.75, "most_displaced_atom_of_the_slab": "Pt, by 0.30 Å", "adatom's_Bader_charge_e": -0.06, "adatom's_Hirshfeld_moment_muB": 0.0, "change_in_the_work_function_eV": -0.27, "adatom's_rough_share_of_the_motion_along_the_path": 0.87, "atoms_around_the_adatom_A": "Pt 0.00 0.00 0.00; Pt -1.72 0.14 -1.76; Pt 1.72 0.14 -1.76; Pt 0.00 -2.28 -1.65; Pt 0.00 2.54 -1.70; Pt 0.00 -0.65 -3.84; Pt -2.89 -2.37 -1.76; Pt 2.89 -2.37 -1.76"}, "other site 1": {"energy_over_the_lowest_site_eV": 0.309, "place": "an hcp hollow (above an atom of the second layer)", "nearest_neighbours_A": "3 Pt at 2.51", "height_over_the_clean_slab's_outermost_atom_A": 1.69, "most_displaced_atom_of_the_slab": "Pt, by 0.26 Å", "adatom's_Bader_charge_e": -0.05, "adatom's_Hirshfeld_moment_muB": 0.0, "change_in_the_work_function_eV": -0.27, "atoms_around_the_adatom_A": "Pt 0.00 0.00 0.00; Pt -1.65 0.95 -1.64; Pt 1.65 0.95 -1.64; Pt 0.00 -1.90 -1.64; Pt 2.86 -1.65 -1.70; Pt 0.00 3.30 -1.70; Pt -2.86 -1.65 -1.70; Pt 0.00 0.00 -3.72"}}, "clean_surface": {"work_function_eV": {"PBEsol": 5.74, "r²SCAN+rVV10": 5.69, "RPBE": 5.46}, "top_layer's_d_band_centre_from_the_Fermi_level_eV": {"PBEsol": {"Pt": -2.2}}, "largest_Hirshfeld_moment_of_an_atom_muB": {"PBEsol": 0.0, "r²SCAN+rVV10": 0.39, "RPBE": 0.0}}, "free_atom": {"moment_muB": {"PBEsol": 2.0, "r²SCAN+rVV10": 2.0, "RPBE": 2.0}, "has_fractional_occupations_in": ["PBEsol"]}, "notes_on_the_results": {"doubts": ["For the clean slab, the program warned in RPBE that it couldn't rule out a lower magnetic state.", "The clean slab is magnetic in r²SCAN+rVV10 (up to 0.39 μB on an atom), but not in PBEsol and RPBE. That magnetism may be an error of the functional, which its values then carry."]}, "run_times": ["r²SCAN+rVV10 relaxation of a bulk metal in the DFT code (1 atoms): 10 s on 8 vCPUs (AMD EPYC).", "r²SCAN+rVV10 relaxation of a clean slab (64 atoms): 1,389 s on 16 vCPUs (AMD EPYC).", "PBEsol relaxation of a bulk metal in the DFT code (1 atoms): 7 s on 8 vCPUs (AMD EPYC).", "PBEsol relaxation of a clean slab, 2 runs (64 atoms): 61 to 450 s each on 16 vCPUs (AMD EPYC 9755).", "search for sites and paths on the learned potential PET-MAD-S v1.6.0 (65 atoms): 211 s on 8 vCPUs (AMD EPYC).", "PBEsol single points that steer the search in the DFT code, 2 runs (65 atoms): 181 to 194 s each on 16 vCPUs (AMD EPYC 9755).", "search for sites and paths on the learned potential PET-OMAD-S v1.0.0, corrected to the DFT points so far, 2 runs (65 atoms): 110 to 116 s each on 8 vCPUs (AMD EPYC).", "PBEsol points that settle a minimum, and its search for lower states, in the DFT code, 2 runs (65 atoms): 260 to 850 s each on 16 vCPUs (AMD EPYC, Intel Xeon).", "PBEsol points that settle a saddle, and its search for lower states, in the DFT code (65 atoms): 241 s on 16 vCPUs (AMD EPYC).", "PBEsol single point of a clean slab, with the search for lower states, in the DFT code (64 atoms): 286 s on 16 vCPUs (AMD EPYC).", "PBEsol states of a free atom in the DFT code (1 atoms): 16 s on 8 vCPUs (AMD EPYC).", "PBEsol single points for the adatom's vibrations in the DFT code, 2 runs (65 atoms): 274 to 338 s each on 16 vCPUs (AMD EPYC 9755).", "r²SCAN+rVV10 single point of a clean slab, with the search for lower states, in the DFT code (64 atoms): 1,028 s on 16 vCPUs (AMD EPYC 9755).", "r²SCAN+rVV10 states of a free atom in the DFT code (1 atoms): 323 s on 8 vCPUs (AMD EPYC).", "r²SCAN+rVV10 points that settle a minimum, and its search for lower states, in the DFT code, 2 runs (65 atoms): 1,037 to 2,165 s each on 16 vCPUs (AMD EPYC, Intel Xeon).", "r²SCAN+rVV10 points that settle a saddle, and its search for lower states, in the DFT code (65 atoms): 1,003 s on 16 vCPUs (AMD EPYC).", "RPBE relaxation of a bulk metal in the DFT code (1 atoms): 8 s on 8 vCPUs (AMD EPYC).", "RPBE relaxation of a clean slab, 2 runs (64 atoms): 93 to 1,305 s each on 16 vCPUs (AMD EPYC 9755, Intel Xeon).", "RPBE single point of a clean slab, with the search for lower states, in the DFT code (64 atoms): 1,497 s on 16 vCPUs (Intel Xeon 6975P-C).", "RPBE states of a free atom in the DFT code (1 atoms): 24 s on 8 vCPUs (AMD EPYC).", "RPBE points that settle a minimum, and its search for lower states, in the DFT code, 2 runs (65 atoms): 257 to 294 s each on 16 vCPUs (AMD EPYC).", "RPBE points that settle a saddle, and its search for lower states, in the DFT code (65 atoms): 310 s on 16 vCPUs (AMD EPYC)."]}